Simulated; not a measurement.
{"formula": "YRh3B2", "space_group": "P6/mmm", "property": "electric field gradients and quadrupole couplings", "method": {"name": "r²SCAN", "program": "dft", "known_error": "In our tests on 74 crystals, 83 quadrupole couplings of various elements lay typically 10% from the measured ones, and within 25% four times in five, though small ones can be far off."}, "notes": ["The gradients are for atoms at rest. Vzz is the tensor's principal value of largest size. A coupling is the size of eQVzz/h, for the isotope's tabulated quadrupole moment Q (Stone, IAEA, INDC(NDS)-0833, 2021)."], "caution": "Some of these results are doubtful; see the notes after them.", "structure": {"cell": {"a": 5.394, "c": 3.115}, "sites": [["Y", "1a", 0, 0, 0], ["Rh", "3g", 0.5, 0, 0.5], ["B", "2c", "1/3", "2/3", 0]], "relaxed_in": "r²SCAN", "starting_structure": "a calculated one from the Materials Project"}, "values": {"sites": {"Y": {"Vzz_1e21_V_per_m2": 9.67, "asymmetry": 0.0}, "Rh": {"Vzz_1e21_V_per_m2": 6.5, "asymmetry": 0.72}, "B": {"Vzz_1e21_V_per_m2": -0.41, "asymmetry": 0.0, "Vzz_axis": "along c", "isotope": "11B", "quadrupole_coupling_size_MHz": 0.407, "highest_NQR_line_MHz": 0.204}}}, "ground_state": {"method": "r²SCAN", "program": "dft", "energy_above_hull_meV_per_atom": 2, "magnetic_order": "none"}, "notes_on_the_results": {"notes": ["By Löwdin's projections, B's p orbital along the axis of Vzz holds 0.86 electrons, and the two across it 0.83 each on average. These counts move charge from anions to cations, so they compare only between sites with like neighbours, and to about 0.03 electron. So small an imbalance says little about the gradient.", "At Y and Rh, a coarser mesh of k-points may change the gradient by up to a quarter, or by 0.04 × 10²¹ V/m² where it is small."]}, "run_times": {"this_property": ["r²SCAN single point with electric field gradients, 2 runs (6 atoms): 16 s (2,880 k-points) and 27 s (5,850 k-points) on 4 vCPUs (Intel Xeon).", "r²SCAN single point (6 atoms, 1,296 k-points): 5 s on 4 vCPUs (AMD EPYC).", "Together these used 3.2 vCPU-minutes."]}}